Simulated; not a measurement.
{"formula": "HfTi2Pt4Sb4", "space_group": "I-42m", "property": "relaxed structure and formation energy", "method": {"name": "r²SCAN", "program": "our DFT code", "known_error": "On compounds other than oxides and halides in our tests, it missed measured formation enthalpies by 0.06 eV per atom and volumes by 1.6% on average. Its competing phases and elements may have used one too. Put on one zero, their energies agreed within 0.13 meV per atom in nine of ten, but about one magnetic run in fifty ended in another state."}, "notes": ["A learned potential took the relaxation's first steps, and DFT finished it. No distortion of lower symmetry was looked for, except any that an order of spins or orbitals brings, so the crystal may be unstable against one.", "The values with spin–orbit coupling rest on a further run, with no atom moved. All the others leave it out. In our tests on six compounds, our DFT code and VASP differed by 0.01 eV per atom on average in the coupling's effect on the formation energy.", "The hull is built from a list of measured and predicted phases of these elements, in the same method. Most of those were relaxed by a learned potential and then loosely by DFT, which in a few left the potential's cell as it was.", "In our tests the cohesive energies of 22 transition metals missed by 0.4 eV per atom on average, and a compound carries its elements' errors in proportion.", "A label such as Sb1 counts that element's sites, in the structure's order.", "The formation energy is relative to hcp Hf, ω-Ti (lower in r²SCAN than its usual form), fcc Pt and rhombohedral Sb.", "Our list of phases has no other structure of this formula, so none was compared.", "With spin–orbit coupling a gap in r²SCAN is usually too narrow, so it needn't be nearer the real one than the gap without."], "caution": "Some of these results are doubtful; see the notes after them.", "structure": {"cell": {"a": 6.268, "c": 12.271}, "sites": [["Hf", "2a", 0, 0, 0], ["Ti", "4d", 0, 0.5, 0.25], ["Pt", "8i", 0.2362, 0.2362, 0.1336], ["Sb", "4c", 0, 0.5, 0], ["Sb", "4e", 0, 0, 0.2663]], "relaxed_in": "r²SCAN", "before_relaxation": {"source": "a calculated one from the Open Quantum Materials Database", "space_group": "I-42m", "cell": {"a": 6.287, "c": 12.286}, "sites": [["Hf", "2a", 0, 0, 0], ["Ti", "4d", 0, 0.5, 0.25], ["Pt", "8i", 0.2356, 0.2356, 0.1332], ["Sb", "4c", 0, 0.5, 0], ["Sb", "4e", 0, 0, 0.2673]]}}, "values": {"formation_energy_eV_per_atom": -0.896, "energy_above_hull_meV_per_atom": 8, "cohesive_energy_eV_per_atom": 5.32, "band_gap_eV": 1.03, "gap_is_direct": false, "least_direct_gap_eV": 1.34, "density_g_per_cm3": 10.62, "volume_Å3_per_atom": 21.91, "magnetic_order": "none", "formation_energy_with_spin_orbit_eV_per_atom": -0.884, "band_gap_with_spin_orbit_eV": 0.9, "least_direct_gap_with_spin_orbit_eV": 1.2, "dimensions_of_bonding": 3, "is_polar": false, "nearest_neighbours_Å": {"Pt–Sb": 2.64, "Ti–Pt": 2.64, "Hf–Pt": 2.66}, "neighbours": {"Hf": "4 Pt at 2.66 Å and 6 Sb (4 at 3.13 and 2 at 3.27 Å)", "Ti": "4 Pt at 2.64 Å and 6 Sb (2 at 3.07 and 4 at 3.14 Å)", "Pt": "2 Ti at 2.64 Å, 4 Sb (1 at 2.64, 1 at 2.65 and 2 at 2.76 Å) and 1 Hf at 2.66 Å", "Sb1": "4 Pt at 2.76 Å, 2 Ti at 3.07 Å and 2 Hf at 3.13 Å", "Sb2": "4 Pt (2 at 2.64 and 2 at 2.65 Å), 4 Ti at 3.14 Å and 1 Hf at 3.27 Å"}, "lowest_mixture_of_other_formulas": [{"formula": "Ti3Pt4Sb4", "space_group": "I-42m", "share_of_atoms": 0.667, "formation_energy_eV_per_atom": -0.875, "structure_is_from": "OQMD"}, {"formula": "Hf3Pt4Sb4", "space_group": "I-42m", "share_of_atoms": 0.333, "formation_energy_eV_per_atom": -0.962, "structure_is_from": "OQMD"}], "energy_above_that_mixture_meV_per_atom": 8}, "notes_on_the_results": {"notes": ["No moments survive from a start with parallel spins.", "The band gap is indirect, from Γ to the zone-boundary point k = (0, 0, 1). The least direct gap lies at Γ. Here k is in the reciprocal axes of the conventional cell.", "Without spin–orbit coupling, a narrow gap in r²SCAN of a compound of Sb, Te, Hg or Tl can be too wide as well as too narrow."]}, "run_times": {"relaxation_and_ground_state": ["The learned potential PET-MAD, first guess at the structure, which DFT may not use (11 atoms): 17 s on 4 vCPUs (AMD EPYC).", "Our DFT code, r²SCAN single point, 3 runs (11 atoms): from 12 s (32 k-points) to 23 s (36 k-points, spin-polarised) on 4 vCPUs (AMD EPYC), summing to 54 s.", "Our DFT code, r²SCAN relaxation (11 atoms, 36 k-points, 6 steps): 16 s on 4 vCPUs (AMD EPYC).", "Our DFT code, r²SCAN single point with band energies, 2 runs (11 atoms, 36 k-points): 20 s (bands at 24 k-points) and 25 s (bands at 50 k-points) on 4 vCPUs (AMD EPYC).", "Our DFT code, r²SCAN+SOC single point with band energies, 2 runs (11 atoms, 32 k-points): 18 s (bands at 10 k-points) and 22 s (with a search for the band edges over many further k-points) on 16 vCPUs (AMD EPYC).", "Together these used 19 vCPU-minutes."]}}